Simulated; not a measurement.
{"material": "amorphous Hf₂Ta₂O₉ on monolayer MoS₂", "family": "amorphous insulators on monolayer channels", "design": {"channel": "MoS2", "host": "Ta", "guest": "Hf", "share": 0.5, "nitrogen": 0}, "what": "one periodic stack of amorphous Hf₂Ta₂O₉ and monolayer MoS₂, with two interfaces", "formula": "Hf16Mo12Ta16H8O76S24", "method": "A stack is periodic, with one perfect trigonal prismatic sheet of 12 formula units between the two faces of a film of the insulator. The film was melted and quenched alone by the learned potential PET-MAD, with every mass set to 25 u, and four hydrogens on each face, which extra anions balance (two H₂O in an oxide). Restraints kept it within 21 Å, the anions apart, and each hydrogen on an anion near its face. That potential, with D3's dispersion, laid the sheet on the film and set the stack's height. Then r²SCAN+rVV10 relaxed its atoms for up to about eight steps at Γ, and r²SCAN at one other k-point lined up the sheet and the film's middle by the potentials at their atoms. The insulator's edges are medians over 6 cells of the glass alone, which PET-MAD quenched and r²SCAN relaxed. They are from PBE0 with 1/ε∞ of exact exchange, in one snapshot of PET-MAD's zero-point and 300 K vibrations. The sheet is cut from the 2H crystal, as r²SCAN+rVV10 relaxes that. Its edges are the free sheet's in HSE06, each moved as spin–orbit coupling moves r²SCAN's. The code is our DFT code, but for the crystal, the spin–orbit shifts and the glass's ε∞, which are VASP's.", "check_against_measurements": {"summary": "This method failed its check, against 20 barriers for holes by photoemission on MoS₂ and WS₂ of one or more layers. A change of insulator was 1.31 eV off (root mean square), where 0.5 was allowed and predicting no change gives 1.28. The values were 1.0 eV off, and the worst, one each of TiO₂ and ZnO, 2.5 eV. Three changes of channel on silica were 0.95 eV off, against 0.57. Six conduction edges by internal photoemission were from 0.4 eV too low to 1.4 eV too high. These figures are from before hydrogen was tethered to the anions in the melt. The channel's gap, which the barrier for electrons subtracts, is unchecked, as are the density, the permittivity and the bonds.", "properties": {}}, "caveats": ["The barriers rest on the dipoles of the film's faces, which the potential and the assumed amount of hydrogen set, and the standard errors leave that out. The potential feels no long-range field, and nothing keeps a film unpolarised. So a stack's barriers are for the film's middle, between faces whose own can differ by 2 eV. An insulator that is grown on a sheet may meet it quite differently, and its screening of the sheet's gap isn't included.", "A stack has a gap if r²SCAN gives it over 0.3 eV at its one k-point. The others are averaged in, and the mean is unsound if they are the majority.", "By our own rule, a cell is partly crystallised if its cations' strongest Bragg peak is over half a perfect crystal's. Glassy ones have 0.15 to 0.4 of it, and some lie between.", "The hybrid's gaps of these glasses can miss those of real films by about 2 eV either way. Silica's is 9.9 eV against a measured 8.9 (Afanas'ev and Stesmans, 2000).", "The quick quench leaves defects in some films, such as molecules of water, or silicon with under four anions."], "against_photoemission": "This very pair wasn't compared. In the check's Hf₀.₆₄Al₀.₃₆O₁.₈₂ on multilayer MoS₂, the barrier for holes is 0.34 eV below one group's measured value. In the check's HfO₂ on multilayer MoS₂, the barrier for holes is 0.19 eV above the median of 2 series of measurements (whose values span 0.2 eV). This design may miss by another amount.", "this_stack": {"electron_barrier_ev": 1.562, "hole_barrier_ev": 2.226, "r2scan_gap_at_one_k_point_ev": 2.138}, "mean_of_all_stacks": {"electron_barrier_ev": 1.535, "hole_barrier_ev": 2.255, "percent_with_a_gap": 100.0}, "partly_crystallised": false, "strongest_bragg_peak_of_the_cations": 0.243, "closest_pair_across_without_hydrogen": {"atoms": "S–O", "angstrom": 2.92}, "hydrogens_on_no_anion": 0, "oxygens_with_two_or_more_hydrogens": 1, "quench_ps": 13.8, "structure_from_learned_potential": {"lattice_angstrom": [[11.0, 0.0, 0.0], [-5.5, 9.526, 0.0], [0.0, 0.0, 25.122]], "sites_fractional": [["Mo", 0.1756, 0.6874, 0.0649], ["S", 0.8413, 0.3521, 0.0022], ["S", 0.8408, 0.3512, 0.1258], ["Mo", 0.3431, 0.0198, 0.0638], ["S", 0.0101, 0.6878, 0.0035], ["S", 0.0082, 0.6861, 0.1269], ["Mo", 0.1747, 0.1852, 0.0632], ["S", 0.8425, 0.852, 0.0021], ["S", 0.8405, 0.8525, 0.1257], ["Mo", 0.3426, 0.5198, 0.0633], ["S", 0.0078, 0.1856, 0.0016], ["S", 0.0079, 0.1847, 0.1254], ["Mo", 0.5094, 0.8525, 0.0635], ["S", 0.1737, 0.5208, 0.0033], ["S", 0.1752, 0.5184, 0.1258], ["Mo", 0.5098, 0.3522, 0.0633], ["S", 0.1756, 0.0182, 0.0021], ["S", 0.1768, 0.0208, 0.1258], ["Mo", 0.6748, 0.6853, 0.0636], ["S", 0.3425, 0.3525, 0.0015], ["S", 0.3429, 0.3528, 0.124], ["Mo", 0.8415, 0.0187, 0.0635], ["S", 0.509, 0.6859, 0.0015], ["S", 0.5087, 0.6859, 0.1253], ["Mo", 0.6747, 0.1848, 0.0636], ["S", 0.3418, 0.8523, 0.0023], ["S", 0.3442, 0.8544, 0.1259], ["Mo", 0.8418, 0.5192, 0.0642], ["S", 0.5089, 0.1853, 0.0016], ["S", 0.5092, 0.1863, 0.1254], ["Mo", 0.009, 0.8529, 0.0647], ["S", 0.6763, 0.5196, 0.0018], ["S", 0.6744, 0.5191, 0.1256], ["Mo", 0.0072, 0.351, 0.064], ["S", 0.6754, 0.019, 0.0015], ["S", 0.6754, 0.019, 0.1254], ["O", 0.7201, 0.5085, 0.5282], ["O", 0.2902, 0.866, 0.7735], ["Ta", 0.7275, 0.6443, 0.5835], ["Ta", 0.9888, 0.9315, 0.6669], ["Hf", 0.7017, 0.7566, 0.3837], ["O", 0.8097, 0.6148, 0.8014], ["O", 0.5642, 0.0032, 0.8441], ["O", 0.3492, 0.293, 0.6638], ["O", 0.2218, 0.8816, 0.4751], ["Ta", 0.1578, 0.8316, 0.5485], ["O", 0.9122, 0.5553, 0.9065], ["Hf", 0.0247, 0.4078, 0.4258], ["O", 0.039, 0.1047, 0.633], ["O", 0.8404, 0.9356, 0.7047], ["O", 0.7085, 0.1227, 0.7421], ["O", 0.1526, 0.3751, 0.5888], ["O", 0.8012, 0.6645, 0.4255], ["O", 0.5961, 0.967, 0.5206], ["O", 0.4682, 0.5153, 0.8322], ["O", 0.6353, 0.7176, 0.5424], ["O", 0.0301, 0.9187, 0.5199], ["Ta", 0.5644, 0.7981, 0.4898], ["O", 0.2718, 0.2718, 0.812], ["Ta", 0.3488, 0.725, 0.6066], ["O", 0.2999, 0.2527, 0.39], ["O", 0.454, 0.1623, 0.5836], ["Ta", 0.352, 0.6041, 0.3916], ["Ta", 0.9544, 0.1052, 0.374], ["O", 0.3918, 0.0331, 0.3749], ["O", 0.7517, 0.1137, 0.6286], ["Ta", 0.9785, 0.2376, 0.616], ["O", 0.5963, 0.3862, 0.8722], ["Ta", 0.4669, 0.3326, 0.8131], ["O", 0.7869, 0.9556, 0.352], ["O", 0.4968, 0.2453, 0.4555], ["O", 0.0853, 0.122, 0.3214], ["O", 0.1733, 0.6043, 0.4015], ["O", 0.5265, 0.6926, 0.3375], ["O", 0.4477, 0.155, 0.8079], ["O", 0.814, 0.348, 0.8183], ["O", 0.7092, 0.2783, 0.5456], ["O", 0.9767, 0.2714, 0.6891], ["Hf", 0.7556, 0.5814, 0.7253], ["O", 0.9939, 0.6696, 0.5093], ["O", 0.1414, 0.666, 0.5845], ["O", 0.7606, 0.6632, 0.3298], ["O", 0.6376, 0.3742, 0.3625], ["Hf", 0.6854, 0.9742, 0.6916], ["O", 0.6174, 0.6599, 0.7323], ["O", 0.5111, 0.8434, 0.7439], ["O", 0.3554, 0.8957, 0.5694], ["Hf", 0.4419, 0.4878, 0.6865], ["O", 0.292, 0.4602, 0.339], ["O", 0.9185, 0.5262, 0.3085], ["Hf", 0.26, 0.686, 0.7512], ["O", 0.3229, 0.6425, 0.8234], ["Hf", 0.53, 0.6968, 0.7952], ["O", 0.2013, 0.4088, 0.8947], ["O", 0.0766, 0.782, 0.3826], ["O", 0.9434, 0.7277, 0.6926], ["Hf", 0.2816, 0.4355, 0.5263], ["O", 0.1917, 0.219, 0.5112], ["Ta", 0.8106, 0.5381, 0.3642], ["O", 0.8827, 0.5993, 0.6017], ["O", 0.9732, 0.1909, 0.4465], ["O", 0.9376, 0.4089, 0.6102], ["O", 0.3318, 0.5247, 0.7431], ["O", 0.0575, 0.5507, 0.7386], ["O", 0.4486, 0.4274, 0.545], ["O", 0.733, 0.8782, 0.4538], ["Ta", 0.2634, 0.2855, 0.3117], ["O", 0.5198, 0.6335, 0.4329], ["Hf", 0.9946, 0.8019, 0.4486], ["O", 0.0005, 0.9869, 0.4249], ["Hf", 0.5378, 0.316, 0.5273], ["Ta", 0.8837, 0.4658, 0.5451], ["O", 0.4582, 0.0719, 0.6895], ["Ta", 0.7915, 0.4822, 0.8539], ["Hf", 0.5788, 0.0656, 0.5821], ["O", 0.4104, 0.2509, 0.3034], ["O", 0.6356, 0.5489, 0.6459], ["Ta", 0.0133, 0.0825, 0.4993], ["Hf", 0.4805, 0.0248, 0.7651], ["O", 0.9116, 0.1182, 0.5495], ["Ta", 0.4498, 0.2231, 0.3811], ["O", 0.3362, 0.7533, 0.3372], ["O", 0.9997, 0.4202, 0.5057], ["O", 0.6748, 0.8421, 0.8422], ["Hf", 0.8978, 0.3332, 0.7488], ["O", 0.5481, 0.4037, 0.7466], ["Hf", 0.3191, 0.1047, 0.6534], ["O", 0.8852, 0.4711, 0.4195], ["O", 0.0626, 0.3518, 0.7946], ["O", 0.9674, 0.2788, 0.3591], ["Ta", 0.2403, 0.4279, 0.8217], ["O", 0.2421, 0.3238, 0.2409], ["O", 0.5268, 0.8832, 0.6312], ["O", 0.2448, 0.4571, 0.4478], ["O", 0.8189, 0.4435, 0.7035], ["O", 0.1561, 0.0126, 0.7054], ["O", 0.4234, 0.7925, 0.4368], ["O", 0.1512, 0.932, 0.6108], ["Hf", 0.0097, 0.5905, 0.6609], ["O", 0.369, 0.6558, 0.5365], ["Hf", 0.2731, 0.8346, 0.4008], ["O", 0.2385, 0.7064, 0.6711], ["O", 0.4011, 0.5994, 0.6358], ["O", 0.8564, 0.8205, 0.6084], ["H", 0.2678, 0.3328, 0.2039], ["H", 0.5162, 0.6528, 0.3027], ["H", 0.425, 0.8141, 0.3205], ["H", 0.0166, 0.5891, 0.3023], ["H", 0.5157, 0.0013, 0.8762], ["H", 0.1768, 0.4627, 0.9181], ["H", 0.6179, 0.9538, 0.8502], ["H", 0.7451, 0.8415, 0.8646]]}, "structure_after_r2scan": {"lattice_angstrom": [[11.0, 0.0, 0.0], [-5.5, 9.526, 0.0], [0.0, 0.0, 25.122]], "sites_fractional": [["Mo", 0.2086, 0.7286, 0.0635], ["S", 0.8752, 0.3935, 0.0014], ["S", 0.8755, 0.3942, 0.1256], ["Mo", 0.3756, 0.0614, 0.0631], ["S", 0.0424, 0.7285, 0.0013], ["S", 0.042, 0.7279, 0.1257], ["Mo", 0.2082, 0.2273, 0.0628], ["S", 0.8756, 0.8941, 0.0009], ["S", 0.8748, 0.8938, 0.1253], ["Mo", 0.3757, 0.5614, 0.0628], ["S", 0.0411, 0.2268, 0.0009], ["S", 0.0415, 0.2268, 0.1253], ["Mo", 0.5418, 0.8941, 0.0631], ["S", 0.2079, 0.5619, 0.0016], ["S", 0.2089, 0.561, 0.1252], ["Mo", 0.543, 0.3944, 0.0628], ["S", 0.2086, 0.0607, 0.0008], ["S", 0.209, 0.0616, 0.1253], ["Mo", 0.7085, 0.7272, 0.0629], ["S", 0.3759, 0.3942, 0.0006], ["S", 0.3761, 0.3948, 0.1242], ["Mo", 0.8751, 0.0606, 0.0631], ["S", 0.5422, 0.7278, 0.0006], ["S", 0.542, 0.7273, 0.1251], ["Mo", 0.7088, 0.2274, 0.0634], ["S", 0.3752, 0.8946, 0.001], ["S", 0.3758, 0.895, 0.1254], ["Mo", 0.876, 0.5611, 0.0632], ["S", 0.5427, 0.2275, 0.0008], ["S", 0.5422, 0.228, 0.1253], ["Mo", 0.0423, 0.8944, 0.0634], ["S", 0.7097, 0.561, 0.0007], ["S", 0.709, 0.5609, 0.1252], ["Mo", 0.0414, 0.3934, 0.0633], ["S", 0.7084, 0.0609, 0.0009], ["S", 0.7085, 0.0604, 0.1254], ["O", 0.7056, 0.4916, 0.528], ["O", 0.2771, 0.854, 0.7745], ["Ta", 0.7141, 0.6268, 0.5837], ["Ta", 0.9743, 0.9161, 0.6668], ["Hf", 0.6931, 0.7462, 0.3846], ["O", 0.8011, 0.6067, 0.7998], ["O", 0.5595, 0.9894, 0.8442], ["O", 0.3366, 0.2789, 0.6645], ["O", 0.2076, 0.8617, 0.4748], ["Ta", 0.1453, 0.8175, 0.5489], ["O", 0.9071, 0.5632, 0.9061], ["Hf", 0.0136, 0.3943, 0.4264], ["O", 0.023, 0.0885, 0.6329], ["O", 0.8245, 0.918, 0.7046], ["O", 0.6983, 0.1116, 0.7422], ["O", 0.1411, 0.3614, 0.5901], ["O", 0.7902, 0.6507, 0.4266], ["O", 0.5829, 0.9502, 0.5212], ["O", 0.4593, 0.5034, 0.8314], ["O", 0.6203, 0.7007, 0.5435], ["O", 0.0215, 0.9074, 0.5194], ["Ta", 0.551, 0.7807, 0.4905], ["O", 0.2642, 0.2579, 0.8142], ["Ta", 0.3355, 0.7109, 0.6073], ["O", 0.2817, 0.2311, 0.3901], ["O", 0.442, 0.1475, 0.5849], ["Ta", 0.3418, 0.5885, 0.3922], ["Ta", 0.9448, 0.0923, 0.3732], ["O", 0.3783, 0.0155, 0.3749], ["O", 0.7395, 0.0994, 0.6289], ["Ta", 0.9648, 0.2242, 0.6168], ["O", 0.5933, 0.3832, 0.873], ["Ta", 0.4605, 0.3224, 0.8146], ["O", 0.7754, 0.9444, 0.3525], ["O", 0.4759, 0.2246, 0.4572], ["O", 0.0726, 0.1065, 0.3196], ["O", 0.162, 0.5888, 0.4027], ["O", 0.5172, 0.6822, 0.3388], ["O", 0.4466, 0.146, 0.8117], ["O", 0.8082, 0.3409, 0.8208], ["O", 0.6955, 0.2615, 0.5446], ["O", 0.9647, 0.2603, 0.6895], ["Hf", 0.7421, 0.5659, 0.7247], ["O", 0.9784, 0.6559, 0.511], ["O", 0.1293, 0.6526, 0.5856], ["O", 0.75, 0.6505, 0.331], ["O", 0.622, 0.3615, 0.3666], ["Hf", 0.6723, 0.9615, 0.6922], ["O", 0.6013, 0.643, 0.7327], ["O", 0.4988, 0.8313, 0.7446], ["O", 0.3428, 0.8811, 0.5692], ["Hf", 0.4279, 0.474, 0.687], ["O", 0.284, 0.4448, 0.3394], ["O", 0.8969, 0.5027, 0.3091], ["Hf", 0.247, 0.6739, 0.7526], ["O", 0.3145, 0.6301, 0.8228], ["Hf", 0.5209, 0.6862, 0.7958], ["O", 0.1943, 0.4072, 0.8939], ["O", 0.0626, 0.763, 0.3829], ["O", 0.9304, 0.712, 0.6917], ["Hf", 0.2687, 0.4204, 0.5275], ["O", 0.1783, 0.2049, 0.5114], ["Ta", 0.7973, 0.5235, 0.3656], ["O", 0.8675, 0.5799, 0.6021], ["O", 0.963, 0.1775, 0.4459], ["O", 0.924, 0.3934, 0.6097], ["O", 0.3154, 0.5072, 0.7435], ["O", 0.0444, 0.5375, 0.7398], ["O", 0.4356, 0.4121, 0.5466], ["O", 0.722, 0.8639, 0.4557], ["Ta", 0.2519, 0.27, 0.3111], ["O", 0.51, 0.6192, 0.4336], ["Hf", 0.984, 0.7884, 0.4489], ["O", 0.9867, 0.9709, 0.424], ["Hf", 0.5236, 0.2995, 0.5283], ["Ta", 0.87, 0.4499, 0.5446], ["O", 0.4434, 0.06, 0.6922], ["Ta", 0.7876, 0.4806, 0.8541], ["Hf", 0.5668, 0.0507, 0.5819], ["O", 0.3999, 0.2366, 0.3045], ["O", 0.622, 0.5331, 0.6463], ["Ta", 0.9998, 0.069, 0.4992], ["Hf", 0.4683, 0.0117, 0.7669], ["O", 0.8998, 0.1082, 0.5489], ["Ta", 0.434, 0.205, 0.3824], ["O", 0.3205, 0.7321, 0.3369], ["O", 0.9907, 0.4073, 0.5066], ["O", 0.6736, 0.8324, 0.8393], ["Hf", 0.8855, 0.3195, 0.7508], ["O", 0.5373, 0.3884, 0.7472], ["Hf", 0.306, 0.0909, 0.6542], ["O", 0.8739, 0.4575, 0.421], ["O", 0.0517, 0.3349, 0.7944], ["O", 0.9605, 0.2679, 0.359], ["Ta", 0.231, 0.4139, 0.8208], ["O", 0.238, 0.3109, 0.2398], ["O", 0.5126, 0.8702, 0.6323], ["O", 0.2349, 0.4429, 0.4483], ["O", 0.8073, 0.4291, 0.7038], ["O", 0.1413, 0.9979, 0.7055], ["O", 0.4119, 0.7766, 0.4366], ["O", 0.1393, 0.9186, 0.6108], ["Hf", 0.9967, 0.5749, 0.6615], ["O", 0.356, 0.6417, 0.5367], ["Hf", 0.2599, 0.8166, 0.4005], ["O", 0.2266, 0.6904, 0.6721], ["O", 0.389, 0.5856, 0.636], ["O", 0.8443, 0.8037, 0.6075], ["H", 0.2802, 0.3348, 0.2049], ["H", 0.5075, 0.6437, 0.3036], ["H", 0.4068, 0.7912, 0.3181], ["H", 0.9946, 0.5453, 0.3001], ["H", 0.5746, 0.0541, 0.8727], ["H", 0.1989, 0.4769, 0.9185], ["H", 0.6223, 0.9493, 0.8484], ["H", 0.7659, 0.8533, 0.8498]]}, "definitions": "The barrier for holes is the channel's valence edge less the insulator's, and that for electrons is the insulator's conduction edge less the channel's. By our own rule, the glass's valence edge passes over one filled level for every 20 anions, which in oxides usually puts it 0.2 to 0.7 eV under the highest, and with nitrogen can put it further. Its conduction edge passes over up to as many empty levels that are spread over fewer than ten atoms.", "run_times": ["r²SCAN and HSE06 on the channel in our DFT code, 2 runs (3 to 12 atoms): 8 to 30 s each on 16 vCPUs (AMD EPYC, Intel Xeon).", "melt, quench and vibrations of the glass with PET-MAD, 6 runs (104 atoms): 1,534 to 1,599 s each on 4 vCPUs (AMD EPYC).", "r²SCAN relaxation of the glass in our DFT code, 6 runs (104 atoms): 231 to 659 s each on 16 vCPUs (AMD EPYC, Intel Xeon).", "levels of the glass in our DFT code, once with HSE06 and twice with dielectric-dependent PBE0, 6 runs (104 atoms): 315 to 992 s each on 16 vCPUs (AMD EPYC, Intel Xeon).", "melt and quench of the film with PET-MAD, 16 runs (116 atoms): 1,601 to 2,113 s each on 4 vCPUs (AMD EPYC).", "relaxation of the sheet on the film with PET-MAD and D3, 16 runs (152 atoms): 332 to 629 s each on 4 vCPUs (AMD EPYC).", "r²SCAN+rVV10 relaxation of the stack in our DFT code, 16 runs (152 atoms): 73 to 117 s each on 16 vCPUs (AMD EPYC)."]}